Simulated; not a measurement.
{"series": "B adatoms on faces of Fe", "what_changes": "the face", "about": "These values are gathered from the members' own records, and the series may have further members that aren't given here. A pair of members is compared in the methods that have both. The methods disagree on it if two put it in opposite orders, each by more than any stated margin, and it's otherwise too close to tell if one is within that margin. Signs are counted likewise. A percentage is null where the mean size is within the margin. Agreement between methods doesn't show that they're right.", "quantities": [{"quantity": "barrier for hopping, in the easiest direction, in eV", "methods_and_checks": ["Plane-wave PAW in the DFT code. Sites and paths were searched on a learned potential that was corrected to each member's first method, and were converged in every semilocal one, while any hybrid's values are single points. A barrier for hopping is the highest saddle on the lowest route that was found from the adatom's lowest site to a copy of it, less that site's energy. On flat faces, mostly of metals, r²SCAN+rVV10's barriers have a median error of 26% against 87 measurements, which misses our mark of 20%."], "members": [{"member": "Fe(100)", "RPBE": 1.323, "r²SCAN+rVV10": 1.484}, {"member": "Fe(110)", "RPBE": 0.714, "r²SCAN+rVV10": 0.648}], "agreement": {"margin": 0.02, "r²SCAN+rVV10 against RPBE": {"on_each_member's_sign": {"agree": 2, "disagree": 0}, "on_each_pair's_order": {"agree": 1, "disagree": 0}, "mean_difference": 0.0475, "mean_absolute_difference_as_percent_of_the_mean_size": 11.1, "mean_absolute_difference_in_changes_between_members_as_percent_of_their_mean_size": 37.3}}}, {"quantity": "adsorption energy, in eV", "methods_and_checks": ["Plane-wave PAW in the DFT code. Sites and paths were searched on a learned potential that was corrected to each member's first method, and were converged in every semilocal one, while any hybrid's values are single points. An adsorption energy is from the clean slab and the free atom, and is negative where the atom binds. Against 26 measured adsorption energies of metal atoms, nearly all on metals, r²SCAN+rVV10's median error is 26% (0.53 eV; always guessing the measured median gives 15%), and it binds too strongly in 21. That misses our mark of 10%."], "members": [{"member": "Fe(100)", "RPBE": -6.492, "r²SCAN+rVV10": -6.688}, {"member": "Fe(110)", "RPBE": -5.838, "r²SCAN+rVV10": -6.145}], "agreement": {"margin": 0.02, "r²SCAN+rVV10 against RPBE": {"on_each_member's_sign": {"agree": 2, "disagree": 0}, "on_each_pair's_order": {"agree": 1, "disagree": 0}, "mean_difference": -0.251, "mean_absolute_difference_as_percent_of_the_mean_size": 4.1, "mean_absolute_difference_in_changes_between_members_as_percent_of_their_mean_size": 17.0}}}]}